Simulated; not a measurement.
{"formula": "Mn3O4", "space_group": "I4_1/amd", "property": "a calculation that gave no result", "of": "the optical frequencies, with the atoms that move in each", "method": {"name": "lattice dynamics at Γ, starting from the crystal as relaxed in BLYP", "program": "our DFT code", "in_general": "The harmonic frequencies at the zone centre of the primitive cell are calculated in the ground state's own method and magnetic order, for a metal or an insulator. They leave out the longitudinal shift, anharmonicity and the rest of the zone, so they can't show that a crystal is stable. Against 15 or more crystals' measurements, r²SCAN's and HSE06's highest frequency was typically 2 or 3% off, more if soft. Our DFT code gives the force constants, or VASP the forces on displaced atoms, from which our own scripts take them. The scripts impose the crystal's symmetry and the acoustic sum rule, and find the modes."}, "notes": ["Its times may leave out other runs that it had begun."], "structure": {"origin_choice": 2, "cell": {"a": 5.796, "c": 9.785}, "sites": [["Mn", "4a", 0, 0.75, 0.125], ["Mn", "8d", 0, 0, 0.5], ["O", "16h", 0, 0.0268, 0.2525]], "relaxed_in": "BLYP", "starting_structure": "a measured one from the Crystallography Open Database"}, "notes_on_the_results": {"notes": ["It was stopped before it finished."]}, "run_times": {"this_calculation": ["Our DFT code, BLYP DFPT Γ-point phonons with their ground state, unfinished (28 atoms, 90 k-points, spin-polarised): 5.0 h on 16 vCPUs (AMD EPYC)."]}}